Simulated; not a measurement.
{"formula": "K2PdP2S6", "space_group": "Pnma", "property": "electric field gradients and quadrupole couplings", "method": {"name": "r²SCAN+rVV10", "program": "dft", "known_error": "In our tests on 74 crystals, 83 quadrupole couplings of various elements lay typically 10% from the measured ones, and within 25% four times in five, though small ones can be far off."}, "notes": ["The gradients are for atoms at rest. Vzz is the tensor's principal value of largest size. A coupling is the size of eQVzz/h, for the isotope's tabulated quadrupole moment Q (Stone, IAEA, INDC(NDS)-0833, 2021). A site's number counts its element's sites in the structure's order.", "The remaining notes are on the crystal's structure and ground state.", "The gap in r²SCAN+rVV10 is typically 20 to 30% too narrow, by our tests."], "caution": "Some of these results are doubtful; see the notes after them.", "structure": {"cell": {"a": 15.421, "b": 7.02, "c": 10.082}, "sites": [["K", "4c", 0.1212, 0.25, 0.4358], ["K", "4c", 0.1811, 0.25, 0.9185], ["Pd", "4a", 0, 0, 0], ["P", "4c", 0.3285, 0.25, 0.6546], ["P", "4c", 0.4435, 0.25, 0.7853], ["S", "4c", 0.4005, 0.25, 0.4739], ["S", "4c", 0.4093, 0.25, 0.9736], ["S", "8d", 0.009, 0.0076, 0.7673], ["S", "8d", 0.2371, 0.5088, 0.1726]], "relaxed_in": "r²SCAN+rVV10", "starting_structure": "a calculated one from the Materials Project"}, "values": {"sites": {"K1": {"Vzz_1e21_V_per_m2": 0.68, "asymmetry": 0.0, "Vzz_axis": "at 30° to its shortest bond (to S)", "isotope": "39K", "quadrupole_coupling_size_MHz": 0.992, "highest_NQR_line_MHz": 0.496}, "K2": {"Vzz_1e21_V_per_m2": -1.1, "asymmetry": 0.11, "Vzz_axis": "at 35° to its shortest bond (to S)", "isotope": "39K", "quadrupole_coupling_size_MHz": 1.6, "highest_NQR_line_MHz": 0.802}, "Pd": {"Vzz_1e21_V_per_m2": null}, "P1": {"Vzz_1e21_V_per_m2": 4.16, "asymmetry": 0.13}, "P2": {"Vzz_1e21_V_per_m2": -2.01, "asymmetry": 0.58}, "S1": {"Vzz_1e21_V_per_m2": 11.0, "asymmetry": 0.78, "isotope": "33S", "quadrupole_coupling_size_MHz": 18.4, "highest_NQR_line_MHz": 10.1}, "S2": {"Vzz_1e21_V_per_m2": 18.4, "asymmetry": 0.15, "isotope": "33S", "quadrupole_coupling_size_MHz": 30.8, "highest_NQR_line_MHz": 15.5}, "S3": {"Vzz_1e21_V_per_m2": -16.0, "asymmetry": 0.96, "isotope": "33S", "quadrupole_coupling_size_MHz": 26.9, "highest_NQR_line_MHz": 15.4}, "S4": {"Vzz_1e21_V_per_m2": 18.4, "asymmetry": 0.31, "isotope": "33S", "quadrupole_coupling_size_MHz": 30.8, "highest_NQR_line_MHz": 15.7}}}, "ground_state": {"method": "r²SCAN+rVV10", "program": "dft", "energy_above_hull_meV_per_atom": 0, "magnetic_order": "none"}, "notes_on_the_results": {"notes": ["In 10²¹ V/m², Vzz comes out as +5.41 (asymmetry 0.86) at Pd. That isn't given as a value, since it's what is left of large parts that cancel, on which our codes have disagreed.", "Where the asymmetry is near 1, Vzz's sign and axis say little."]}, "run_times": {"this_property": ["r²SCAN+rVV10 single point with electric field gradients (44 atoms, 36 k-points): 33 s on 16 vCPUs (AMD EPYC)."]}}